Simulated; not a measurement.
{"formula": "C4H12ClP", "space_group": "P6_3mc", "property": "band gap", "method": {"name": "HSE06, without phonons or spin–orbit coupling, but for the values that name the coupling", "program": "dft", "known_error": "In our tests on crystals of molecules or rare-gas atoms, HSE06's gap was 2 to 4.6 eV narrower than our G₀W₀'s and 3.8 narrower than one measured band gap, though 0.3 above one edge of absorption."}, "values": {"band_gap_eV": 6.22, "gap_type": "indirect, but nearly direct", "valence_top_at": "K", "conduction_bottom_at": "Γ", "least_direct_gap_eV": 6.25, "least_direct_gap_at": "Γ", "band_gap_with_spin_orbit_eV": 6.19}, "structure": {"cell": {"a": 6.825, "c": 9.182}, "sites": [["C", "2b", "1/3", "2/3", 0], ["C", "6c", 0.1905, 0.8095, 0.257], ["H", "6c", 0.191, 0.809, 0.376], ["H", "6c", 0.4204, 0.5796, 0.9606], ["H", "12d", 0.0177, 0.3, 0.2152], ["P", "2b", "1/3", "2/3", 0.1948], ["Cl", "2b", "1/3", "2/3", 0.6054]], "relaxed_in": "r²SCAN+rVV10", "starting_structure": "a guess, made by putting other elements into another crystal's structure, and relaxing or resizing it with learned potentials"}, "ground_state": {"method": "r²SCAN+rVV10", "program": "dft", "energy_above_hull_meV_per_atom": 0, "band_gap_eV": 5.32, "magnetic_order": "none"}, "notes_on_the_results": {"notes": ["The gap with spin–orbit coupling is HSE06's, less the 0.03 eV that the coupling takes from the gap in r²SCAN on this structure."]}, "run_times": {"this_property": ["HSE06 single point with band energies (36 atoms, 18 k-points, bands at 2 k-points): 17 s on 16 vCPUs (Intel Xeon).", "r²SCAN single point (36 atoms, 48 k-points): 13 s on 4 vCPUs (Intel Xeon).", "r²SCAN single point (36 atoms, 144 k-points): 16 s on 16 vCPUs (Intel Xeon).", "r²SCAN single point with band energies (36 atoms, 48 k-points, bands at 34 k-points): 10 s on 16 vCPUs (Intel Xeon).", "r²SCAN single point with band energies (36 atoms, 48 k-points, bands at 6 k-points): 20 s on 4 vCPUs (Intel Xeon).", "r²SCAN+SOC single point with band energies (36 atoms, 48 k-points, with a search for the band edges over many further k-points): 46 s on 16 vCPUs (Intel Xeon).", "Together these used 26 vCPU-minutes.", "Of these, the runs added for a study of the band edges with spin–orbit coupling (methods run: r²SCAN, r²SCAN+SOC) used 21 vCPU-minutes.", "A calculation may also rest on runs that weren't added for it."]}}